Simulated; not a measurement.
{"formula": "RbV5Se8", "space_group": "C2/m", "property": "Bader charges", "method": {"name": "r²SCAN, with Bader's analysis of the density", "program": "our DFT code", "known_error": "In our tests on over 100 crystals, our DFT code's and VASP's mean charges of an element differed by 0.01 e in the median, and by about 0.3 e at most, in perchlorates, where our DFT code's match a calculation with all the electrons."}, "notes": ["Sites are numbered by element in the order of the structure's list, and are given only where an element's atoms differ by 0.05 e or more.", "A Bader charge is not an oxidation state: in a salt it's usually smaller, and in an alloy it also counts how the atoms share the space.", "Our own script averages the atoms' charges, and gives any maximum of the density on a bond between two like atoms of a non-metal or metalloid to those atoms.", "Electrons between the atoms, as in an electride, count as an atom's unless the density has a maximum there.", "The remaining notes are on the crystal's structure and ground state.", "r²SCAN can give a metal moments that are too large, or that the real one lacks, and can choose the wrong order.", "r²SCAN's large moments on V made several metals' volumes over 5% too large in our tests."], "caution": "The crystal's structure or ground state is in some doubt; see the notes after the results.", "values": {"mean_charges_e": {"Rb": 0.83, "V": 1.37, "Se": -0.96}, "charges_of_unlike_sites_e": {"Se1": -0.96, "Se2": -1.01, "Se3": -0.96, "Se4": -0.92}, "mean_basin_volumes_Å3": {"Rb": 26.7, "V": 10.6, "Se": 28.1}}, "structure": {"cell": {"a": 18.589, "b": 3.678, "c": 9.174, "beta": 103.58}, "sites": [["Rb", "2a", 0, 0, 0], ["V", "2d", 0, 0.5, 0.5], ["V", "4i", 0.1517, 0, 0.493], ["V", "4i", 0.206, 0, 0.8373], ["Se", "4i", 0.071, 0, 0.6689], ["Se", "4i", 0.261, 0, 0.3477], ["Se", "4i", 0.3338, 0, 0.0087], ["Se", "4i", 0.4114, 0, 0.6731]], "relaxed_in": "r²SCAN", "starting_structure": "a calculated one from the Materials Project"}, "ground_state": {"method": "r²SCAN", "program": "our DFT code", "energy_above_hull_meV_per_atom": 0, "magnetic_order": "ferromagnetic"}, "notes_on_the_results": {"notes": ["The remaining notes are on the crystal's structure and ground state.", "The ground state's bands, in r²SCAN, touch or overlap only slightly, and that functional can close a real gap."]}, "run_times": {"this_property": ["Our DFT code, r²SCAN single point with Bader charges (14 atoms, 480 k-points, spin-polarised): 1.8 min on 16 vCPUs (AMD EPYC)."]}}